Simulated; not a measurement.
{"material": "amorphous SiO₂/largely crystalline HfO₂ with an oxide layer of 75% La and 25% Mg", "family": "dipole layers between amorphous silica and largely crystalline hafnia", "design": {"dopant": "La", "codopant": "Mg", "share": 25}, "added_cations_1e14_per_cm2": {"La": 5.44, "Mg": 1.81}, "method": "Learned potentials made this structure. NEP89 quenched the two films, and PET-MAD relaxed them, and then, with every mass set to 25 u, melted the middle of the stack at 5000 K, held it at 3200 K for 4.5 ps, cooled it to 1400 K in 9 ps and then to 100 K, and relaxed it. r²SCAN at 500 eV (PAW, Γ point, dipole correction) then relaxed it for up to 12 steps, towards 0.12 eV/Å. Atoms tagged 0 stayed where the potentials put them, and those tagged 2 moved as one body. The undoped stacks' and crystalline oxides' values were calculated beforehand in the DFT code, with the same PAW files. A threshold shift is the vacuum step of a blank, which is the same stack with a layer of HfO₂, less this stack's.", "check_against_measurements": "This method missed its check: for six elements, differences between mean shifts were 0.32 V off, where 0.25 was allowed and predicting no change gives 0.44. That supports a large change's direction, and not its size. The other quantities are unchecked.", "limits": "There is no silicon channel, gate metal or fixed charge, and the layer was put at the interface by hand. The potentials have no explicit long-range electrostatics. PET-MAD's energies favour large dipoles more than r²SCAN's do, so it probably exaggerates differences between layers. The slab's free faces can set its gap. The melt's height is fixed by an assumed volume for each oxide, which the added thickness mostly repeats.", "note": "This is one small glass. Its step scatters from glass to glass by 0.6 to 1.2 V, depending on the layer, so only the mean of many is a prediction. A state's shares are as the DFT code divides it among the atoms, and another division would give other shares.", "zero_of_the_shifts": "The blank only adds HfO₂ to HfO₂, which should shift nothing, yet its vacuum step lies 0.26 ± 0.05 V from that of the stack with no layer, for an unknown cause. So the zero of these shifts is unsure by about that much, and those from the blank were mostly more negative than the measured ones.", "threshold_shift_of_all_cells_V": {"mean": -0.544, "standard_error": 0.069, "cells": 126, "mean_from_the_stack_with_no_layer": -0.279}, "r2SCAN": {"vacuum_step_hafnia_less_silica_eV": -1.502, "slab_gap_eV": 3.692, "highest_filled_state_shares": {"O": 0.95, "Si": 0.01, "Hf": 0.04, "La": 0.0, "Mg": 0.0}, "lowest_empty_state_shares": {"O": 0.42, "Si": 0.0, "Hf": 0.58, "La": 0.0, "Mg": 0.0}, "threshold_shift_V": -0.338, "largest_force_left_eV_per_angstrom": 0.052, "dopants": {"La": {"effective_coordination_number": 5.65, "oxygen_bond_angstrom": 2.438, "share_of_its_oxygens_on_Si": 0.58, "share_of_its_oxygens_on_Hf": 0.42}, "Mg": {"effective_coordination_number": 4.73, "oxygen_bond_angstrom": 2.036, "share_of_its_oxygens_on_Si": 0.3, "share_of_its_oxygens_on_Hf": 0.7}}, "Si_O_Si_bridges": 40, "oxygens_on_one_Si": 16, "O_O_bonds": 0}, "structure_from_the_learned_potentials": {"cell_angstrom": [10.5, 10.5, 29.0], "elements": "O Si O Si O O Si Si O Si O Si O O O O Si O O O O Si Si O O O Si O O O O O Si O O O O Si O O O O Si O O Si Si Si O O O Si O O Si O O O O O O Si Si O O O O O Si Si Si Si O Hf O O Hf O O O Hf Hf O O O Hf O Hf O Hf O O Hf O O O O Hf O O O O O Hf Hf O O Hf Hf O O Hf Hf O Hf O O Hf O O O O O O O O Hf O Hf O Hf O O O O O O Hf O O O Hf Hf Hf O O La O O O La La O O Mg Mg O La La O La O O", "tags": "0011100001111100010101111001100101010111011010111111001101100000000000111122222221121211112122221211111121212222222221211112222111221212111121111111111111111111111", "positions_angstrom": [[10.264, 2.8, 5.318], [2.263, 7.018, 6.862], [2.678, 4.896, 13.565], [6.286, 10.258, 12.302], [2.438, 5.863, 10.91], [3.798, 2.827, 8.107], [10.419, 5.594, 7.358], [8.931, 3.667, 5.827], [3.517, 6.931, 5.859], [4.571, 7.483, 12.142], [2.057, 2.435, 10.249], [3.555, 2.452, 9.648], [6.826, 3.691, 11.599], [4.163, 7.708, 10.558], [2.628, 7.058, 8.443], [5.298, 7.05, 7.683], [6.586, 6.3, 8.275], [0.532, 6.087, 12.554], [7.691, 7.498, 8.34], [9.168, 6.776, 10.697], [1.378, 5.684, 6.679], [9.613, 6.926, 12.314], [1.509, 1.481, 11.487], [9.185, 2.574, 9.834], [9.787, 8.288, 13.129], [4.754, 1.205, 6.166], [3.985, 2.627, 6.503], [5.413, 0.903, 13.033], [7.71, 10.055, 12.958], [5.816, 10.239, 8.136], [1.142, 0.468, 5.948], [3.042, 7.437, 12.906], [9.658, 3.0, 8.388], [2.777, 1.092, 12.376], [2.437, 2.69, 5.954], [0.145, 2.353, 16.526], [10.167, 6.987, 8.134], [7.68, 2.765, 14.929], [0.379, 2.154, 12.4], [4.198, 0.973, 9.825], [7.506, 3.908, 5.04], [1.499, 8.27, 10.384], [5.781, 0.763, 9.452], [3.308, 9.922, 7.258], [6.456, 10.476, 10.686], [5.055, 7.336, 6.096], [0.596, 9.5, 9.819], [9.099, 7.557, 9.234], [6.33, 5.303, 9.594], [6.341, 2.333, 9.308], [9.535, 9.052, 9.648], [2.172, 6.022, 12.536], [1.452, 8.335, 6.354], [1.031, 9.946, 8.355], [2.699, 7.222, 10.03], [4.444, 3.546, 10.519], [5.306, 8.948, 5.872], [8.59, 5.928, 13.114], [5.364, 6.191, 12.567], [5.923, 6.235, 5.23], [10.247, 4.506, 8.54], [1.723, 9.815, 6.933], [6.281, 4.722, 5.802], [6.855, 5.044, 7.291], [4.933, 3.802, 5.874], [8.547, 2.899, 7.209], [9.44, 5.187, 6.136], [0.447, 2.175, 7.803], [0.943, 2.064, 6.233], [4.836, 10.209, 6.831], [9.85, 3.748, 16.864], [6.087, 3.757, 10.184], [0.713, 0.158, 10.92], [2.608, 3.743, 19.33], [0.536, 6.462, 23.896], [0.53, 8.903, 23.958], [9.285, 2.516, 23.535], [2.281, 6.511, 21.938], [4.031, 6.46, 23.895], [2.282, 1.263, 21.954], [2.281, 7.757, 23.527], [9.226, 5.84, 19.483], [5.777, 5.03, 17.971], [9.282, 9.236, 22.145], [1.448, 0.09, 15.167], [5.784, 2.515, 23.535], [4.428, 2.543, 19.487], [5.872, 4.115, 19.649], [4.482, 9.906, 20.151], [1.75, 7.01, 19.82], [5.779, 6.515, 21.937], [9.728, 9.539, 16.217], [0.534, 5.098, 22.419], [2.282, 3.981, 22.138], [7.533, 8.904, 23.96], [0.533, 3.66, 23.954], [7.279, 8.589, 16.747], [9.282, 7.759, 23.528], [3.482, 1.939, 14.968], [2.304, 8.476, 18.522], [5.2, 7.808, 18.55], [8.973, 0.445, 18.532], [10.417, 7.592, 19.43], [6.097, 8.251, 20.269], [4.032, 10.35, 22.436], [7.257, 10.027, 20.367], [9.285, 6.511, 21.941], [4.045, 9.469, 17.988], [7.534, 10.351, 22.438], [5.784, 3.986, 22.14], [7.534, 1.218, 23.913], [2.283, 2.513, 23.536], [0.532, 10.35, 22.436], [9.286, 3.981, 22.136], [7.536, 5.098, 22.417], [0.536, 1.216, 23.912], [4.031, 8.902, 23.956], [7.894, 10.397, 16.97], [4.034, 1.216, 23.911], [2.724, 3.469, 17.355], [4.07, 4.953, 20.348], [8.442, 3.716, 16.024], [7.166, 2.471, 19.675], [5.784, 9.24, 22.148], [7.536, 3.66, 23.95], [5.783, 1.267, 21.954], [5.782, 7.758, 23.527], [8.634, 6.244, 17.598], [1.266, 9.267, 16.676], [6.871, 6.356, 15.432], [4.032, 5.097, 22.419], [2.282, 9.236, 22.145], [7.529, 5.091, 20.343], [9.283, 1.262, 21.955], [0.184, 10.491, 20.364], [7.531, 6.463, 23.891], [1.088, 2.54, 19.657], [9.831, 1.712, 19.844], [7.798, 7.595, 19.656], [3.509, 8.935, 16.155], [4.032, 3.659, 23.952], [6.707, 6.711, 17.314], [2.091, 1.838, 16.367], [5.813, 1.048, 19.72], [9.542, 3.884, 18.478], [2.322, 5.69, 18.5], [9.676, 0.244, 13.701], [5.842, 0.171, 17.899], [8.655, 2.464, 13.668], [0.241, 4.98, 16.227], [3.56, 10.181, 14.053], [9.28, 7.044, 15.431], [6.376, 3.598, 14.425], [0.591, 5.281, 20.331], [9.235, 9.152, 19.877], [6.739, 5.491, 13.701], [7.528, 1.261, 15.588], [9.23, 3.7, 11.781], [2.426, 5.655, 16.175], [5.269, 8.912, 12.585], [4.444, 3.071, 13.147], [2.518, 0.392, 17.628], [1.113, 7.505, 15.862]]}, "structure_after_r2SCAN": {"cell_angstrom": [10.5, 10.5, 29.0], "elements": "O Si O Si O O Si Si O Si O Si O O O O Si O O O O Si Si O O O Si O O O O O Si O O O O Si O O O O Si O O Si Si Si O O O Si O O Si O O O O O O Si Si O O O O O Si Si Si Si O Hf O O Hf O O O Hf Hf O O O Hf O Hf O Hf O O Hf O O O O Hf O O O O O Hf Hf O O Hf Hf O O Hf Hf O Hf O O Hf O O O O O O O O Hf O Hf O Hf O O O O O O Hf O O O Hf Hf Hf O O La O O O La La O O Mg Mg O La La O La O O", "tags": "0011100001111100010101111001100101010111011010111111001101100000000000111122222221121211112122221211111121212222222221211112222111221212111121111111111111111111111", "positions_angstrom": [[10.264, 2.8, 5.318], [2.263, 7.018, 6.862], [2.545, 5.024, 13.546], [6.178, 10.324, 12.32], [2.376, 5.938, 10.889], [3.798, 2.827, 8.107], [10.419, 5.594, 7.358], [8.931, 3.667, 5.827], [3.517, 6.931, 5.859], [4.462, 7.59, 12.09], [1.986, 2.502, 10.126], [3.52, 2.455, 9.629], [6.794, 3.748, 11.552], [4.063, 7.861, 10.52], [2.628, 7.058, 8.443], [5.298, 7.05, 7.683], [6.586, 6.3, 8.275], [0.449, 6.224, 12.538], [7.691, 7.498, 8.34], [9.152, 6.815, 10.656], [1.378, 5.684, 6.679], [9.559, 7.095, 12.262], [1.386, 1.616, 11.377], [9.162, 2.589, 9.826], [9.751, 8.508, 12.96], [4.754, 1.205, 6.166], [3.985, 2.627, 6.503], [5.27, 0.988, 12.964], [7.561, 10.113, 13.056], [5.816, 10.239, 8.136], [1.142, 0.468, 5.948], [2.936, 7.554, 12.864], [9.658, 3.0, 8.388], [2.657, 1.265, 12.269], [2.437, 2.69, 5.954], [-0.104, 2.721, 16.317], [10.167, 6.987, 8.134], [7.49, 3.017, 14.77], [0.275, 2.337, 12.273], [4.159, 0.975, 9.818], [7.506, 3.908, 5.04], [1.411, 8.319, 10.381], [5.749, 0.767, 9.452], [3.308, 9.922, 7.258], [6.419, 10.501, 10.704], [5.055, 7.336, 6.096], [0.529, 9.558, 9.807], [9.094, 7.59, 9.198], [6.3, 5.317, 9.579], [6.3, 2.338, 9.294], [9.481, 9.102, 9.595], [2.079, 6.142, 12.493], [1.452, 8.335, 6.354], [1.031, 9.946, 8.355], [2.629, 7.301, 10.009], [4.399, 3.566, 10.487], [5.306, 8.948, 5.872], [8.472, 6.18, 13.072], [5.192, 6.238, 12.409], [5.923, 6.235, 5.23], [10.247, 4.506, 8.54], [1.723, 9.815, 6.933], [6.281, 4.722, 5.802], [6.855, 5.044, 7.291], [4.933, 3.802, 5.874], [8.547, 2.899, 7.209], [9.44, 5.187, 6.136], [0.447, 2.175, 7.803], [0.943, 2.064, 6.233], [4.836, 10.209, 6.831], [9.543, 4.074, 16.691], [6.042, 3.768, 10.151], [0.615, 0.252, 10.875], [2.313, 4.096, 19.059], [0.187, 6.919, 23.648], [0.182, 9.36, 23.709], [8.936, 2.972, 23.286], [1.933, 6.968, 21.689], [3.682, 6.918, 23.646], [1.934, 1.72, 21.705], [1.933, 8.214, 23.278], [8.863, 6.277, 19.257], [5.362, 5.374, 17.726], [8.933, 9.693, 21.896], [1.175, 0.367, 14.988], [5.436, 2.972, 23.287], [4.108, 2.939, 19.251], [5.522, 4.527, 19.428], [4.16, 10.341, 19.92], [1.405, 7.367, 19.566], [5.43, 6.972, 21.688], [9.44, 9.889, 16.08], [0.186, 5.555, 22.171], [1.934, 4.438, 21.889], [7.185, 9.361, 23.711], [0.184, 4.117, 23.705], [6.998, 8.886, 16.54], [8.934, 8.216, 23.279], [3.325, 2.081, 14.848], [2.002, 8.858, 18.36], [4.904, 8.187, 18.352], [8.618, 0.884, 18.303], [10.088, 8.006, 19.09], [5.793, 8.665, 20.051], [3.684, 10.807, 22.187], [6.927, 10.471, 20.135], [8.937, 6.968, 21.692], [3.731, 9.858, 17.816], [7.185, 10.808, 22.189], [5.436, 4.443, 21.892], [7.185, 1.675, 23.664], [1.934, 2.97, 23.287], [0.184, 10.807, 22.188], [8.938, 4.438, 21.887], [7.187, 5.555, 22.168], [0.187, 1.673, 23.664], [3.682, 9.359, 23.707], [7.57, 10.715, 16.776], [3.685, 1.673, 23.662], [2.42, 3.8, 17.091], [3.724, 5.376, 20.108], [8.107, 3.97, 15.93], [6.842, 2.9, 19.472], [5.435, 9.697, 21.899], [7.188, 4.117, 23.702], [5.435, 1.724, 21.705], [5.433, 8.215, 23.278], [8.187, 6.56, 17.412], [0.944, 9.588, 16.554], [6.519, 6.676, 15.188], [3.684, 5.554, 22.17], [1.933, 9.693, 21.896], [7.154, 5.542, 20.098], [8.935, 1.719, 21.706], [-0.156, 10.944, 20.122], [7.182, 6.92, 23.642], [0.781, 2.956, 19.438], [9.482, 2.184, 19.581], [7.518, 8.05, 19.521], [3.239, 9.222, 16.013], [3.683, 4.116, 23.703], [6.294, 7.034, 17.044], [1.834, 2.124, 16.119], [5.515, 1.463, 19.462], [9.233, 4.21, 18.308], [1.979, 6.039, 18.262], [9.534, 0.512, 13.596], [5.545, 0.535, 17.668], [8.568, 2.76, 13.587], [-0.166, 5.356, 16.05], [3.355, 10.308, 13.909], [8.928, 7.461, 15.288], [6.188, 3.822, 14.254], [0.207, 5.725, 20.102], [8.929, 9.594, 19.656], [6.603, 5.667, 13.542], [7.272, 1.51, 15.357], [9.16, 3.918, 11.662], [2.055, 5.939, 15.927], [5.17, 8.979, 12.59], [4.307, 3.198, 13.063], [2.211, 0.749, 17.448], [0.789, 7.862, 15.718]]}, "run_times": ["melt and quench of 2 cells with the learned potential PET-MAD, 64 runs (163 atoms): 2,056 to 5,463 s each on 4 vCPUs (AMD EPYC, Intel Xeon).", "r²SCAN relaxation, 126 runs (163 atoms): 130 to 1,142 s each on 16 vCPUs (AMD EPYC, Intel Xeon).", "HSE06 single point, 4 runs (163 atoms): 418 to 1,018 s each on 16 vCPUs (AMD EPYC, Intel Xeon)."]}